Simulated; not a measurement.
{"formula": "Sr2LaIn3", "space_group": "Cmmm", "property": "orbital make-up of the electronic states", "method": {"name": "r²SCAN, with Löwdin's projections of the states", "program": "our DFT code", "known_error": "In our tests on 61 crystals, our DFT code and VASP agreed within 0.05 eV on a centre and 1 point on a share nine times in ten, but another choice of orbitals often changes a share by 10 to 60% of itself, and typically moves a centre by 0.1 eV, or by 0.3 for an early metal's d and 0.7 for a metal's p."}, "notes": ["Our DFT code projects the states on free atoms' orbitals, made orthogonal by Löwdin's method, and our own script averages over energy, so counts and shares are approximate.", "A shell's centre is the mean energy of the middle 80% of its filled states, over all its element's atoms, and its marks are the means around their 10% and 90% points. Its count includes its share of the bonds, so a formally empty shell has one too.", "Energies are from the Fermi level, and states are counted down to −12 eV, or −17 for La 5d, In 5s and In 5p. A shell may have gaps between its marks, so its centre is a mean and needn't be a level. Weight in a distant band can pull a mark far out, and the centre too.", "Densities of states are of both spins, and are converged to about 5%, except beside narrow peaks and in dips. Those at the Fermi level are averaged over about 0.1 eV, so beside a steep edge they take in its tail.", "The rest of the states lies in shells that aren't named, such as most elements' outer s, or in no orbital, as between the atoms. Most metals' empty p shells aren't projected on, so their neighbours' counts and shares take in part of that weight.", "The empty d shell of Sr is projected on for the shares, and not for the counts.", "The d shells of Sr and La are wide enough to take in part of the neighbours' states, so their weight in the filled states and at the Fermi level can be too high.", "The f shell of La is empty in the free atom, so its count is mixed in from other states, and its weight in the filled states and at the Fermi level depends much on the projection.", "These states are calculated without spin–orbit coupling, which would split In 5p."], "values": {"filled_shells": {"La 5d": {"electrons_per_atom": 2.2, "centre_eV": -1.9, "lower_mark_eV": -5.3, "upper_mark_eV": -0.3}, "La 4f": {"electrons_per_atom": 0.1, "centre_eV": -0.96, "lower_mark_eV": -3.3, "upper_mark_eV": -0.2}, "In 5s": {"electrons_per_atom": 1.5, "centre_eV": -5.28, "lower_mark_eV": -6.2, "upper_mark_eV": -3.1}, "In 5p": {"electrons_per_atom": 2.4, "centre_eV": -1.35, "lower_mark_eV": -3.5, "upper_mark_eV": -0.4}}, "states_at_the_fermi_level_per_eV_per_atom": 0.48, "mean_states_per_eV_per_atom_in_ranges_from_the_fermi_level": {"−1.5 to 0 eV": 0.7, "−0.3 to 0 eV": 0.54, "0 to 0.3 eV": 0.54, "0 to 1.5 eV": 0.88}, "shares_at_the_fermi_level_percent": {"In 5p": 46, "Sr 4d": 22, "La 5d": 22, "In 5s": 4, "La 4f": 3, "the rest": 4}, "states_at_the_fermi_level_per_eV_per_atom_of_its_element": {"Sr 4d": 0.31, "La 5d": 0.62, "La 4f": 0.089, "In 5s": 0.037, "In 5p": 0.44}}, "structure": {"cell": {"a": 5.678, "b": 17.08, "c": 8.047}, "sites": [["Sr", "2a", 0, 0, 0], ["Sr", "2d", 0, 0, 0.5], ["Sr", "4i", 0, 0.3333, 0], ["La", "4j", 0, 0.3397, 0.5], ["In", "4l", 0, 0.5, 0.2485], ["In", "8n", 0, 0.1708, 0.2606]], "relaxed_in": "r²SCAN", "starting_structure": "a calculated one from the Alexandria database"}, "ground_state": {"method": "r²SCAN", "program": "our DFT code", "energy_above_hull_meV_per_atom": 26, "magnetic_order": "none"}, "notes_on_the_results": {"notes": ["Within 1.5 eV of the Fermi level the density of states, per eV and atom and averaged over about 0.1 eV, is highest (1.92) at the upper end of that range. Within 1.5 eV of the Fermi level it is lowest (0.47) at −0.05 eV."]}, "run_times": {"this_property": ["Our DFT code, r²SCAN single point with density of states, 2 runs (12 atoms, 245 k-points, 1,152-point k-mesh for the density of states): 57 to 69 s each on 16 vCPUs (AMD EPYC).", "Of these, the runs added for the analysis of the shells (methods run: r²SCAN) used 18 vCPU-minutes.", "Of these, the runs added for the analysis of the Fermi level (methods run: r²SCAN) used 15 vCPU-minutes.", "A calculation may also rest on runs that weren't added for it."]}}